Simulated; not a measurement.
{"formula": "Ca8LaPt6", "space_group": "R-3", "property": "plasma frequency and Fermi velocity", "method": {"name": "r²SCAN", "program": "The DFT code and BoltzTraP2 26.3.1", "known_error": "In our tests on 28 metals, its plasma frequencies missed the measured ones by 13% in the median and were mostly too high, most of all in the magnets Fe and FeSn, at 1.7 and 2.6 times the measured."}, "notes": ["BoltzTraP2 interpolated the bands from 736 irreducible k-points. The sums over the Fermi surface are at 300 K, without spin–orbit coupling. The plasma frequency is Drude's, unscreened. All electrons are taken to have one mean free path λ, which isn't calculated. Correlations that make electrons heavier are left out."], "values": {"plasma_frequency_eV": 2.6, "rms_fermi_velocity_1e5_m_per_s": 4.42, "resistivity_times_mean_free_path_1e-16_ohm_m2": 32.9, "lowest_plasma_frequency_eV": 2.5, "highest_plasma_frequency_eV": 2.78, "resistivity_times_mean_free_path_along_best_axis_1e-16_ohm_m2": 28.4, "resistivity_times_mean_free_path_along_worst_axis_1e-16_ohm_m2": 35.8}, "structure": {"cell": {"a": 8.509, "c": 18.308}, "sites": [["Ca", "6c", 0, 0, 0.3387], ["Ca", "18f", 0.01, 0.3219, 0.2209], ["La", "3a", 0, 0, 0], ["Pt", "18f", 0.0021, 0.3272, 0.0552]], "relaxed_in": "r²SCAN", "starting_structure": "a calculated one from the Alexandria database"}, "ground_state": {"method": "r²SCAN", "program": "dft", "energy_above_hull_meV_per_atom": 35, "magnetic_order": "none"}, "notes_on_the_results": {"notes": ["The plasma frequency is 2.50 eV in the ab plane and 2.78 along c, with a root mean square of 2.60. On their own k-mesh, these sums have 0.34 states per eV and atom at the Fermi level.", "The resistivity times λ is 35.8 × 10⁻¹⁶ Ω m² in the ab plane and 28.4 along c, with a harmonic mean of 32.9."]}, "run_times": {"this_property": ["r²SCAN single point with band energies, 7 runs (15 atoms, 5×5×5 k-mesh): from 15 s (bands at 40 k-points) to 56 s (bands at 736 k-points) on 16 vCPUs (AMD EPYC), summing to 3.3 min.", "BoltzTraP2, band interpolation and Boltzmann transport, 4 runs (15 atoms): from 2 s (6 bands, 40 irreducible k-points) to 4 s (7 bands, 736 irreducible k-points) on 4 vCPUs (Intel Xeon), summing to 10 s.", "Together these used 53 vCPU-minutes."]}}